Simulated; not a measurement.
{"formula": "CsNa2VO4", "space_group": "I-42m", "property": "orbital make-up of the electronic states", "method": {"name": "r²SCAN, with Löwdin's projections of the states", "program": "our DFT code", "known_error": "In our tests on 61 crystals, our DFT code and VASP agreed within 0.05 eV on a centre and 1 point on a share nine times in ten, but another choice of orbitals often changes a share by 10 to 60% of itself, and typically moves a centre by 0.1 eV, or by 0.3 for an early metal's d and 0.7 for a metal's p."}, "notes": ["Our DFT code projects the states on free atoms' orbitals, made orthogonal by Löwdin's method, and our own script averages over energy, so counts and shares are approximate.", "A shell's centre is the mean energy of the middle 80% of its filled states, over all its element's atoms, and its marks are the means around their 10% and 90% points. Its count includes its share of the bonds, so a formally empty shell has one too.", "What a shell has below the lowest energy that is counted, as in the 2s bands of N, O and F, is left out, so its count can be short.", "Energies are from the valence-band top, and states are counted down to −12 eV, or −17 for Cs 5p. A shell may have gaps between its marks, so its centre is a mean and needn't be a level. Weight in a distant band can pull a mark far out, and the centre too.", "The shares of the highest filled and the lowest empty state are means over any states that are degenerate with them. Those within 0.3 eV can differ, since a flatter band nearby can outweigh that state.", "The rest of the states lies in shells that aren't named, such as most elements' outer s, or in no orbital, as between the atoms. Most metals' empty p shells aren't projected on, so their neighbours' counts and shares take in part of that weight.", "The empty d shell of Cs isn't projected on, so the other atoms' shares take in part of that weight.", "These states are calculated without spin–orbit coupling, which would split Cs 5p.", "The remaining notes are on the crystal's structure and ground state.", "In a chromate or an alkali metal's vanadate, the gap in r²SCAN can be too wide, as four were by 15 to 23% in our tests."], "values": {"filled_shells": {"Cs 5p": {"electrons_per_atom": 5.9, "centre_eV": -6.36, "lower_mark_eV": -6.5, "upper_mark_eV": -5.1}, "V 3d": {"electrons_per_atom": 3.0, "centre_eV": -2.53, "lower_mark_eV": -2.8, "upper_mark_eV": -2.2}, "O 2p": {"electrons_per_atom": 5.0, "centre_eV": -1.49, "lower_mark_eV": -2.7, "upper_mark_eV": -0.2}}, "shares_within_0.3_eV_of_the_valence_band_top_percent": {"O 2p": 96, "the rest": 4}, "shares_within_0.3_eV_of_the_conduction_band_bottom_percent": {"V 3d": 66, "O 2p": 18, "the rest": 16}, "shares_of_the_highest_filled_state_percent": {"O 2p": 95, "the rest": 4}, "shares_of_the_lowest_empty_state_percent": {"V 3d": 66, "O 2p": 12, "the rest": 22}}, "structure": {"cell": {"a": 5.878, "c": 7.737}, "sites": [["Cs", "2a", 0, 0, 0], ["Na", "4d", 0, 0.5, 0.25], ["V", "2b", 0, 0, 0.5], ["O", "8i", 0.1674, 0.1674, 0.3695]], "relaxed_in": "r²SCAN", "starting_structure": "a calculated one from the Alexandria database"}, "ground_state": {"method": "r²SCAN", "program": "our DFT code", "energy_above_hull_meV_per_atom": 31, "magnetic_order": "none"}, "notes_on_the_results": {"notes": ["The highest energy at which Cs 5p holds most of the states is −6.18 eV, and the next band begins 3.20 eV above that."]}, "run_times": {"this_property": ["Our DFT code, r²SCAN single point with density of states (8 atoms, 6×6×6 k-mesh, 13×13×13 k-mesh for the density of states): 22 s on 16 vCPUs (Intel Xeon)."]}}